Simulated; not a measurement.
{"formula": "AgZn14Ga", "space_group": "Amm2", "property": "optical response and colour of a metal", "method": {"name": "r²SCAN", "program": "dft", "known_error": "In our tests on 21 metals, its reflectance near 633 nm missed the measured one by 4 percentage points in the median, but by 19 to 28 in copper, TiN and AuAl₂, and in an earlier test by 38 in VN."}, "notes": ["The spectrum is that of independent particles, without local fields or spin–orbit coupling. The free electrons' damping isn't calculated, but taken as 0.1 eV. The transitions between bands are smeared by 0.1 eV, and their lifetimes, which would smooth peaks and dips, are left out.", "A reflectance is a flat surface's at normal incidence, and the colour is that of its mirror reflection in daylight. They and ε are means over polarisations. The film is free-standing and has that mean ε, and the sunlight is AM1.5G. The sphere is far smaller than the wavelength, and a value for a range is a mean over photon energy.", "The lowest plasmon is taken as the first energy at which ε₁ rises through zero with an ε₂ under 2, or under 5 if that zero is sharp. The strongest peak of energy loss can lie far higher. Over 8 eV ε₁ often grazes zero, so the plasmon can be many eV wide, and another zero could have counted. Its energy hasn't been tested against measurement."], "caution": "The crystal's structure or ground state is in some doubt; see the notes after the results.", "structure": {"cell": {"a": 10.046, "b": 5.238, "c": 9.082}, "sites": [["Ag", "2a", 0, 0, 0], ["Zn", "2b", 0.5, 0, 0.1632], ["Zn", "2b", 0.5, 0, 0.6639], ["Zn", "4c", 0.2518, 0, 0.83], ["Zn", "4c", 0.2605, 0, 0.3302], ["Zn", "4d", 0, 0.2509, 0.2496], ["Zn", "4e", 0.5, 0.2488, 0.9135], ["Zn", "8f", 0.2575, 0.2499, 0.5805], ["Ga", "2a", 0, 0, 0.499]], "relaxed_in": "r²SCAN", "starting_structure": "a calculated one from the Alexandria database"}, "values": {"unscreened_plasma_energy_of_free_electrons_eV": 7.87, "least_unscreened_plasma_energy_over_polarisations_eV": 7.24, "polarisation_of_plasmon_and_onset": "along a", "lowest_plasmon_eV": 12.01, "interband_onset_eV": null, "reflectance_percent": {"450 nm": 84, "550 nm": 82, "633 nm": 79, "650 nm": 78}, "permittivity_at_633_nm": {"ε1": -32, "ε2": 50}, "interband_ε2": {"0.5 eV": 62, "0.75 eV": 20, "1 eV": 12, "1.25 eV": 21, "1.5 eV": 57, "2 eV": 46, "3 eV": 10, "5 eV": 2.0}, "plasmonic_quality_−ε1/ε2_at_633_nm": 0.65, "colour_CIELAB": {"L*": 92, "a*": -1, "b*": -2, "C*": 2}, "sunlight_absorbed_by_an_opaque_piece_percent": 21, "daylight_through_a_10_nm_film_percent": 8, "width_of_hyperbolic_range_eV": 0.0, "absorption_of_a_small_sphere_in_water_um2_per_um3": {"400 to 700 nm": 5.2, "700 to 1350 nm": 2.9}, "mean_interband_ε2_from_800_to_2500_nm": 28}, "ground_state": {"method": "r²SCAN", "program": "dft", "energy_above_hull_meV_per_atom": 33, "magnetic_order": "none"}, "notes_on_the_results": {"notes": ["The free electrons' plasma energy is 7.87 eV (8.7 along a, 7.2 along b and 7.5 along c). The plasmon is given for light polarised along a, where the crystal conducts best. With the transitions between bands, the lowest plasmon lies at 12.01 eV, where that polarisation's ε₁ rises through zero and ε₂, with the free electrons' part, is 0.81.", "Up to 8 eV, the mean ε₂ of the transitions between bands has a local peak of 64 at 1.7 eV. For light polarised along a, the ε₂ of the transitions between bands is already over 1 at 0.3 eV, the lowest energy that is looked at, so no onset is given. A clear window, in which it stays under 1 just above the plasmon, is looked for only where the plasmon lies under 5 eV.", "At 633 nm, depending on the polarisation, it reflects 82% along a, 76% along b and 77% along c, a contrast of 6 points.", "Between 0.5 and 5 eV, a small sphere of it in water absorbs with its most prominent peak at 1.20 eV, where its cross-section for each volume is 6.1 μm² per μm³ and ε is −5.7 + 16i for the polarisation that absorbs most. By 5 eV that cross-section has risen further, to 73. The sphere's plasmon needs ε₁ near −3.5 and a small ε₂.", "From 1.20 eV to 1.68 eV, ε₁ is negative for one polarisation and positive for another. But to count as hyperbolic it has to be larger in size than ε₂ in both, and no such range is 0.05 eV wide. Within that stretch it comes nearest at 1.25 eV, where ε is −10 + 29i along a, 2.7 + 19i along b and 8.8 + 25i along c.", "The remaining notes are on the crystal's structure and ground state.", "The crystal's relaxation moved far from the starting structure."]}, "run_times": {"this_property": ["r²SCAN single point with independent-particle optics (16 atoms, 288 k-points, 144-point k-mesh for the optics, 175 bands, k·p interpolation between the k-points): 51 s on 16 vCPUs (AMD EPYC)."]}}